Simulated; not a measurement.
{"material": "amorphous Ti₀.₇Zr₀.₃O₂ on InSb", "family": "amorphous insulators on silicon, germanium and other cubic channels", "design": {"channel": "InSb", "host": "Ti", "guest": "Zr", "share": 0.3, "nitrogen": 0}, "what": "one cell of amorphous Ti₀.₇Zr₀.₃O₂", "formula": "Ti24Zr10O68", "method": "Quenched from the melt with the learned potential PET-MAD, which also gave the vibrations, and relaxed with its cell in r²SCAN (our DFT code). The gap with vibrations is from one snapshot, so its difference from the gap at rest is noisy. A gap is at Γ. It passes over one filled level for every 20 anions, and up to as many empty ones that are spread over fewer than ten atoms. The number of empty levels that are passed over is 1 in r²SCAN, 0 in HSE06, and in dielectric-dependent PBE0 0 at rest and 2 in the snapshot. So those four gaps may not all end on the same level. With no empty level passed over in each, and the same filled ones, the gaps would be 3.39, 4.59, 4.98 and 4.50 eV. Our DFT code is version 0.2.0, and VASP is version 6.6.1, in our patched build r10. PET-MAD gives forces in two ways, as the gradient of its energy and by a quicker direct prediction, which needn't agree with it. This cell was quenched with the gradient, and the glasses in the method's own check against measurements with the direct forces. The optical permittivity is from r²SCAN in VASP.", "check_against_measurements": {"summary": "This method failed its check, against internal photoemission from one group on 12 channels and photoemission from seven groups on silicon. Between channels, a change in the insulator's conduction edge over the channel's valence edge was 0.68 eV off (root mean square), where 0.5 was allowed and predicting no change gives 0.70. A change of insulator was 0.69 eV off for electrons, against 0.64, and 0.87 for holes, against 0.92. Without silica, both were about twice as far off as predicting no change. Against internal photoemission, the conduction edges of insulators other than silica lay 0.5 eV too low on silicon, on average, and 0.5 eV too high on germanium. Barriers for holes were 0.7 eV too high on average, and Al₂O₃'s and HfO₂'s on silicon 0.9 to 2.3 eV too high. Nine of the alloy channels weren't compared, SiGe among them. The channel's gap, which the barrier for electrons subtracts, is unchecked, as are the density, the permittivity and the bonds.", "properties": {}}, "caveats": ["By our own rule, a cell is partly crystallised if its cations' strongest Bragg peak is over half a perfect crystal's. Glassy ones have 0.15 to 0.4 of it, and some lie between.", "The hybrid's gaps of these glasses can miss those of real films by about 2 eV either way. Silica's is 9.9 eV against a measured 8.9 (Afanas'ev and Stesmans, 2000)."], "quench_ps": 14.1, "partly_crystallised": false, "density_g_cm3": 4.022, "optical_permittivity_zz": 4.732, "gap_ev": {"r2scan": 3.44, "hse06": 4.587, "dielectric_dependent_pbe0": 4.98, "dielectric_dependent_pbe0_with_vibrations": 4.653}, "cations": {"Ti": {"anions_around": 5.333, "median_bond_angstrom": 1.917}, "Zr": {"anions_around": 6.5, "median_bond_angstrom": 2.13}}, "largest_force_left_ev_angstrom": 0.044, "structure_from_learned_potential": {"lattice_angstrom": [[10.97, 0.0, 0.0], [0.0, 10.97, 0.0], [0.0, 0.0, 10.97]], "sites_fractional": [["O", 0.4322, 0.9329, 0.0162], ["Ti", 0.531, 0.5671, 0.1218], ["Ti", 0.7101, 0.8606, 0.7908], ["Ti", 0.5471, 0.2356, 0.4884], ["O", 0.0022, 0.2951, 0.1414], ["O", 0.7602, 0.5174, 0.7664], ["O", 0.1886, 0.632, 0.295], ["Ti", 0.0584, 0.8479, 0.1314], ["Ti", 0.2615, 0.6455, 0.4522], ["Zr", 0.5657, 0.1946, 0.8138], ["O", 0.3912, 0.6553, 0.0844], ["O", 0.0097, 0.0334, 0.1129], ["Ti", 0.4432, 0.9407, 0.5072], ["Zr", 0.3939, 0.4286, 0.7029], ["O", 0.4263, 0.2825, 0.3856], ["O", 0.6358, 0.067, 0.2584], ["O", 0.1724, 0.8128, 0.4462], ["O", 0.0113, 0.3921, 0.7732], ["Ti", 0.0905, 0.471, 0.9117], ["O", 0.7318, 0.2533, 0.7514], ["Zr", 0.3392, 0.0215, 0.1452], ["Ti", 0.7927, 0.6357, 0.6039], ["O", 0.5539, 0.0704, 0.4976], ["O", 0.238, 0.331, 0.7092], ["O", 0.5718, 0.6174, 0.6121], ["O", 0.6145, 0.5481, 0.9842], ["O", 0.226, 0.3946, 0.2541], ["O", 0.7269, 0.5719, 0.4434], ["O", 0.1654, 0.1057, 0.7486], ["Ti", 0.9358, 0.1035, 0.4924], ["O", 0.293, 0.0059, 0.5311], ["O", 0.8678, 0.9412, 0.822], ["Zr", 0.5462, 0.656, 0.4251], ["O", 0.7814, 0.7292, 0.8869], ["O", 0.4583, 0.1719, 0.1521], ["O", 0.4099, 0.313, 0.8541], ["O", 0.9334, 0.6734, 0.6972], ["Ti", 0.0898, 0.1709, 0.0345], ["O", 0.9659, 0.5831, 0.9342], ["O", 0.0148, 0.9677, 0.5662], ["O", 0.5672, 0.8384, 0.4162], ["O", 0.3716, 0.9697, 0.3261], ["Ti", 0.8267, 0.397, 0.4351], ["O", 0.0846, 0.0924, 0.385], ["O", 0.0766, 0.856, 0.7482], ["O", 0.8876, 0.7165, 0.4749], ["Ti", 0.2094, 0.9674, 0.392], ["O", 0.2314, 0.1762, 0.2161], ["O", 0.1904, 0.9192, 0.209], ["Ti", 0.8855, 0.0122, 0.9909], ["O", 0.9388, 0.1611, 0.6476], ["O", 0.1353, 0.7744, 0.9921], ["Zr", 0.0885, 0.2688, 0.3148], ["O", 0.1183, 0.3469, 0.4729], ["O", 0.4377, 0.4315, 0.1599], ["O", 0.4838, 0.8954, 0.6612], ["O", 0.6217, 0.6318, 0.2449], ["O", 0.8992, 0.4685, 0.2981], ["O", 0.8913, 0.4479, 0.5785], ["Ti", 0.3687, 0.2912, 0.2337], ["O", 0.9841, 0.1276, 0.9065], ["O", 0.752, 0.0701, 0.0536], ["O", 0.5116, 0.2957, 0.6413], ["O", 0.9889, 0.7438, 0.2317], ["O", 0.6189, 0.0074, 0.8257], ["Ti", 0.2685, 0.2096, 0.8387], ["Ti", 0.7748, 0.5685, 0.9394], ["Ti", 0.8587, 0.3977, 0.1342], ["Zr", 0.111, 0.4444, 0.6171], ["O", 0.2331, 0.0965, 0.9921], ["O", 0.7641, 0.8356, 0.2735], ["Ti", 0.6874, 0.9519, 0.3585], ["Zr", 0.8291, 0.6666, 0.2862], ["O", 0.5632, 0.7807, 0.8348], ["Ti", 0.4524, 0.9331, 0.8516], ["O", 0.7303, 0.3114, 0.1818], ["Ti", 0.0226, 0.0373, 0.7324], ["O", 0.6813, 0.3177, 0.4499], ["O", 0.8169, 0.5649, 0.1138], ["Ti", 0.2758, 0.544, 0.1953], ["O", 0.8019, 0.0203, 0.4575], ["O", 0.7321, 0.7921, 0.6454], ["Ti", 0.8391, 0.3703, 0.7761], ["O", 0.3347, 0.8098, 0.8146], ["O", 0.1156, 0.6159, 0.5433], ["O", 0.1752, 0.5657, 0.8082], ["O", 0.1571, 0.3064, 0.9445], ["O", 0.6026, 0.2372, 0.9783], ["O", 0.8376, 0.3909, 0.9539], ["Zr", 0.2853, 0.6726, 0.9273], ["O", 0.1942, 0.534, 0.0421], ["O", 0.9169, 0.8492, 0.027], ["O", 0.9122, 0.2514, 0.3977], ["Ti", 0.4692, 0.7219, 0.7004], ["Zr", 0.9758, 0.7601, 0.8689], ["Ti", 0.6432, 0.1763, 0.1261], ["O", 0.3037, 0.5057, 0.5633], ["O", 0.4, 0.0895, 0.8099], ["O", 0.3875, 0.7395, 0.5286], ["O", 0.3984, 0.586, 0.346], ["O", 0.4101, 0.5886, 0.7989], ["Zr", 0.0313, 0.7819, 0.5734]]}, "structure_after_r2scan": {"lattice_angstrom": [[11.316, 0.157, -0.007], [0.157, 10.579, -0.294], [-0.007, -0.294, 10.87]], "sites_fractional": [["O", 0.3799, 0.8867, 0.0024], ["Ti", 0.5328, 0.548, 0.1108], ["Ti", 0.6921, 0.8382, 0.7979], ["Ti", 0.5759, 0.2223, 0.4837], ["O", 0.0167, 0.2978, 0.1438], ["O", 0.7814, 0.4675, 0.7699], ["O", 0.1906, 0.6298, 0.2839], ["Ti", 0.0506, 0.8639, 0.1313], ["Ti", 0.2603, 0.6523, 0.4428], ["Zr", 0.5615, 0.1939, 0.825], ["O", 0.3975, 0.6455, 0.0853], ["O", 0.0009, 0.0439, 0.0993], ["Ti", 0.4454, 0.9306, 0.5047], ["Zr", 0.4105, 0.4344, 0.6791], ["O", 0.4627, 0.3035, 0.3946], ["O", 0.6383, 0.1074, 0.2969], ["O", 0.18, 0.828, 0.4547], ["O", 0.0202, 0.401, 0.7657], ["Ti", 0.0924, 0.4869, 0.9019], ["O", 0.7333, 0.2157, 0.7831], ["Zr", 0.3364, 0.0031, 0.1526], ["Ti", 0.8161, 0.6425, 0.5781], ["O", 0.5662, 0.051, 0.506], ["O", 0.2486, 0.3434, 0.6953], ["O", 0.5222, 0.5709, 0.6024], ["O", 0.6231, 0.5266, 0.9737], ["O", 0.2381, 0.3772, 0.2353], ["O", 0.7252, 0.5706, 0.4408], ["O", 0.168, 0.1156, 0.7534], ["Ti", 0.9325, 0.1195, 0.4901], ["O", 0.3095, 0.0294, 0.528], ["O", 0.8397, 0.9315, 0.8256], ["Zr", 0.5427, 0.6423, 0.42], ["O", 0.776, 0.7127, 0.8814], ["O", 0.4586, 0.1491, 0.1579], ["O", 0.4159, 0.3303, 0.8426], ["O", 0.939, 0.6834, 0.6883], ["Ti", 0.0805, 0.1806, 0.0221], ["O", 0.962, 0.5842, 0.9414], ["O", 0.0149, 0.987, 0.5683], ["O", 0.5791, 0.827, 0.4198], ["O", 0.3777, 0.9347, 0.3249], ["Ti", 0.8295, 0.4043, 0.4261], ["O", 0.0769, 0.0881, 0.3857], ["O", 0.0639, 0.876, 0.7541], ["O", 0.8874, 0.7397, 0.4672], ["Ti", 0.2202, 0.9843, 0.3948], ["O", 0.2668, 0.1542, 0.2924], ["O", 0.1833, 0.923, 0.2134], ["Ti", 0.8705, 0.0143, 0.9834], ["O", 0.9334, 0.1912, 0.6519], ["O", 0.1257, 0.789, 0.9904], ["Zr", 0.1052, 0.263, 0.3164], ["O", 0.1263, 0.3498, 0.4727], ["O", 0.4451, 0.4136, 0.158], ["O", 0.479, 0.8966, 0.6673], ["O", 0.6129, 0.6161, 0.2404], ["O", 0.9041, 0.4827, 0.2941], ["O", 0.9079, 0.4752, 0.5532], ["Ti", 0.3822, 0.2802, 0.2519], ["O", 0.9679, 0.1335, 0.8921], ["O", 0.7431, 0.0672, 0.0685], ["O", 0.526, 0.2774, 0.6414], ["O", 0.981, 0.7577, 0.2301], ["O", 0.5978, 0.9962, 0.8494], ["Ti", 0.2737, 0.24, 0.8237], ["Ti", 0.7767, 0.546, 0.9287], ["Ti", 0.8639, 0.3987, 0.1392], ["Zr", 0.1126, 0.4655, 0.616], ["O", 0.2206, 0.1084, 0.044], ["O", 0.7484, 0.8473, 0.2605], ["Ti", 0.6828, 0.9627, 0.3697], ["Zr", 0.8301, 0.6796, 0.272], ["O", 0.5465, 0.7647, 0.8333], ["Ti", 0.4379, 0.9324, 0.8457], ["O", 0.7363, 0.3203, 0.1932], ["Ti", 0.0297, 0.0543, 0.7342], ["O", 0.7114, 0.304, 0.4809], ["O", 0.8134, 0.5649, 0.1095], ["Ti", 0.2847, 0.5366, 0.1847], ["O", 0.8089, 0.0227, 0.4579], ["O", 0.7071, 0.7613, 0.6461], ["Ti", 0.8576, 0.3154, 0.7887], ["O", 0.3214, 0.8074, 0.786], ["O", 0.1078, 0.6262, 0.5196], ["O", 0.1527, 0.6024, 0.8042], ["O", 0.1604, 0.3119, 0.9332], ["O", 0.5923, 0.2468, 0.9957], ["O", 0.8576, 0.3675, 0.9629], ["Zr", 0.2881, 0.6969, 0.9346], ["O", 0.2065, 0.5442, 0.0292], ["O", 0.9078, 0.8518, 0.026], ["O", 0.9241, 0.2578, 0.3848], ["Ti", 0.4491, 0.7147, 0.6963], ["Zr", 0.9711, 0.7579, 0.866], ["Ti", 0.6417, 0.185, 0.1387], ["O", 0.2919, 0.5244, 0.5628], ["O", 0.3905, 0.0972, 0.8314], ["O", 0.3924, 0.7474, 0.5183], ["O", 0.3926, 0.5805, 0.3404], ["O", 0.3922, 0.5852, 0.8025], ["Zr", 0.0362, 0.7971, 0.571]]}, "run_times": ["r²SCAN and HSE06 on the channel's crystal in our DFT code (8 atoms): 59 s on 16 vCPUs (AMD EPYC).", "melt and quench of the insulator on the channel with PET-MAD, 10 runs (280 atoms): 704 to 1,795 s each on 16 vCPUs (AMD EPYC, Intel Xeon).", "r²SCAN relaxation of the stack in our DFT code, 10 runs (280 atoms): 520 to 1,138 s each on 16 vCPUs (AMD EPYC, Intel Xeon).", "melt, quench and vibrations of the glass with PET-MAD, on its energy's gradient, 6 runs (102 atoms): 3,363 to 4,327 s each on 4 vCPUs (AMD EPYC).", "r²SCAN relaxation of the glass in our DFT code, 6 runs (102 atoms): 132 to 402 s each on 16 vCPUs (AMD EPYC).", "levels of the glass in our DFT code, once with HSE06 and twice with dielectric-dependent PBE0, 6 runs (102 atoms): 235 to 548 s each on 16 vCPUs (AMD EPYC)."]}